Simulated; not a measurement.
{"formula": "Mg2Si", "space_group": "Pnma", "property": "lattice thermal conductivity", "of": {"temperature_K": 600}, "method": {"name": "the phonons' Boltzmann equation with three-phonon, four-phonon and isotope scattering but none by electrons, and wave-like tunnelling between branches, on forces from r²SCAN", "program": "The DFT code, phono3py 4.13 and FourPhonon 1.3, with our own scripts for the force constants", "known_error": "In our tests near 300 K, some in PBEsol, crystals that were too anharmonic for this method or had imaginary modes came out at 0.3 to 4 times the measured value."}, "notes": ["In r²SCAN the crystal has no gap, or one of under 0.1 eV. Heat that electrons carry, which is most of a good metal's, is left out, and so is their scattering of phonons. In our test, InAs, InSb and black phosphorus, whose calculated gaps are under 0.1 eV, came within 13% of their measured conductivities. Cu, TiC and θ-TaN came within 15% of the lattice's part in published calculations that have that scattering, but W was 4 times as high. Al was about 2 to 3.5 times as high as published even without it.", "The supercells' electrons are smeared by 0.2 eV, which weakens any anomaly that comes from the Fermi surface.", "Wavevectors q are in the reciprocal axes of the conventional cell."], "caution": "Some of these results are doubtful; see the notes after them.", "values": {"conductivity_W_per_m_K": null}, "structure": {"cell": {"a": 6.993, "b": 4.197, "c": 7.992}, "sites": [["Mg", "4c", 0.0315, 0.25, 0.1661], ["Mg", "4c", 0.1402, 0.25, 0.5612], ["Si", "4c", 0.253, 0.25, 0.8759]], "relaxed_in": "r²SCAN", "starting_structure": "a calculated one from the Open Quantum Materials Database"}, "ground_state": {"method": "r²SCAN", "program": "dft", "energy_above_hull_meV_per_atom": 89, "magnetic_order": "none"}, "notes_on_the_results": {"notes": ["The conductivity isn't settled at 600 K, since in displacements as large as thermal motion's the cubic forces are 30.3% of the harmonic ones, and we trust this perturbation theory only up to 30%. The fitted force constants give no imaginary phonon.", "The solution itself came to 1.24 W/(m K), as a mean over directions. That and the figures below may be far off, and count as no values. In our tests, crystals that were too anharmonic mostly came out at 0.4 to 0.9 times their measured conductivities, but CuI at 4 times. The force constants were fitted to the forces in 118 randomly displaced supercells, without the long-range forces of Born charges, which need a gap.", "By direction, the solution came to 1.23 W/(m K) along a, 1.08 along b and 1.40 along c.", "The heat capacity is 2.07 MJ/(m³ K). In displacements as large as classical thermal motion's, the cubic forces are 30% of the harmonic ones. The strongest bonds set that figure, which says little of a loosely held atom. Over all the modes, most of which carry little heat, the phonons' widths are on average 7.6% of their frequencies. Four-phonon collisions make 22% of the scattering of those that carry the heat.", "Half of the heat is carried by phonons below 79 cm⁻¹, and nine tenths below 222, in a spectrum that reaches 350. Half is carried by free paths of over 3.8 nm, in modes that hold 1.2% of the heat capacity. Half is carried by phonons that are faster than 3.4 km/s, and half by those that live longer than 0.99 ps. These medians follow whichever modes still carry the heat, so more scattering can raise them.", "By frequency, in steps of 50 cm⁻¹ from zero, the shares of the heat are 27, 39, 12, 10, 8 and 3%, with 2% above 300. By branch, counted from the lowest at each wavevector, the first 6 carry 14, 23, 25, 8, 3 and 1%, and the other 30 together 26%.", "These are the 8 modes with the largest shares of the heat on this mesh of 637 wavevectors, each with its number of equivalent wavevectors, its frequency, speed and lifetime, and their joint share: branch 3 at q = (0, 0, 1/7), ×2, 46 cm⁻¹, 7.6 km/s, 6.8 ps, 4.5%; branch 3 at q = (0, 1/13, 0), ×2, 43 cm⁻¹, 6.8 km/s, 6.0 ps, 3.3%; branch 3 at q = (1/7, 0, 1/7), ×4, 62 cm⁻¹, 6.7 km/s, 3.1 ps, 3.0%; branch 3 at q = (1/7, 0, 0), ×2, 46 cm⁻¹, 6.7 km/s, 4.1 ps, 2.5%; branch 2 at q = (1/7, 1/13, 0), ×4, 38 cm⁻¹, 3.9 km/s, 7.2 ps, 2.4%; branch 2 at q = (0, 1/13, 1/7), ×4, 37 cm⁻¹, 4.2 km/s, 5.9 ps, 2.1%; branch 3 at q = (1/7, 1/13, 1/7), ×8, 69 cm⁻¹, 6.2 km/s, 1.4 ps, 1.9%; branch 2 at q = (1/7, 0, 1/7), ×4, 41 cm⁻¹, 4.3 km/s, 4.2 ps, 1.6%. The modes nearest Γ also stand for the longer waves that the mesh misses, so their shares, and those of the lowest frequencies, depend on the mesh. The four-phonon rates are sampled at random, so the lifetime and share of a mode that is scattered mostly that way can be far off.", "It would be 23% higher without four-phonon scattering, the same with one isotope of each element, and the same by relaxation times. Tunnelling between modes gives 33% of it, or 0.40 W/(m K), which is left out of the shares of the heat above. Tunnelling isn't calculated again for any figure in grains, with one isotope or without four-phonon scattering. Our own correction for the longest sound waves, which phono3py's mesh samples poorly, gives 8% of the conductivity. In grains of 100 nm, whose walls scatter every phonon, it is 1.16 W/(m K), or 94% as much.", "At 600 K its phonons are strongly damped. Heat then also shifts their frequencies, which is left out, and can change the value by a third or more.", "A separate calculation of its harmonic spectrum, by frozen waves, found no imaginary mode at its own wavevectors.", "The remaining notes are on the crystal's structure and ground state.", "The crystal lies 89 meV per atom above another structure of this formula, a measured one (COD 1537740) in space group Fm-3m."]}, "run_times": {"this_property": ["Drawing of randomly displaced supercells: 2 s on 4 vCPUs (AMD EPYC).", "r²SCAN single point, 122 runs: from 16 s (36 atoms, 3×3×3 k-mesh) to 2.7 min (60 atoms, 3×3×3 k-mesh) on 16 vCPUs, summing to 89 min.", "phono3py and FourPhonon, phonon Boltzmann transport with three-phonon scattering and randomly sampled four-phonon processes, after a fit of force constants to given forces (12 atoms, 637 three-phonon q-points): 2.3 min on 16 vCPUs (Intel Xeon).", "Together these used 24 vCPU-hours."]}}